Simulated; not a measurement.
{"formula": "Na2MgSiSe4", "space_group": "I-4", "property": "band gap", "method": {"name": "HSE06, without phonons or spin–orbit coupling, but for the values that name the coupling", "program": "dft", "known_error": "In our tests on 150 semiconductors to which it gave 1 to 4 eV, HSE06 missed the measured gap by 0.3 eV on average, and was up to about 1 eV too narrow in ionic ones."}, "structure": {"cell": {"a": 6.785, "c": 9.032}, "sites": [["Na", "2a", 0, 0, 0], ["Na", "2c", 0, 0.5, 0.25], ["Mg", "2b", 0, 0, 0.5], ["Si", "2d", 0, 0.5, 0.75], ["Se", "8g", 0.188, 0.283, 0.6197]], "relaxed_in": "r²SCAN+rVV10", "starting_structure": "a calculated one from the Alexandria database"}, "values": {"band_gap_eV": 3.54, "gap_type": "direct", "valence_top_at": "Γ", "conduction_bottom_at": "Γ", "least_direct_gap_eV": 3.54, "band_gap_with_spin_orbit_eV": 3.49}, "ground_state": {"method": "r²SCAN+rVV10", "program": "dft", "energy_above_hull_meV_per_atom": 32, "band_gap_eV": 3.15, "magnetic_order": "none"}, "notes_on_the_results": {"notes": ["The gap with spin–orbit coupling is HSE06's, less the 0.05 eV that the coupling takes from the gap in r²SCAN on this structure."]}, "run_times": {"this_property": ["HSE06 single point with band energies (8 atoms, 3×3×3 k-mesh, bands at 5 k-points): 29 s on 16 vCPUs (Intel Xeon).", "r²SCAN single point, 2 runs (8 atoms): 8 s (4×4×4 k-mesh) and 18 s (192 k-points) on 4 vCPUs (Intel Xeon).", "r²SCAN single point with band energies, 3 runs (8 atoms, 4×4×4 k-mesh): from 15 s (bands at 16 k-points) to 19 s (bands at 15 k-points) on 4 vCPUs (Intel Xeon), summing to 52 s.", "r²SCAN+SOC single point with band energies (8 atoms, 4×4×4 k-mesh, with a search for the band edges over many further k-points): 19 s on 16 vCPUs (Intel Xeon).", "Together these used 18 vCPU-minutes.", "Of these, the runs added for a study of the band edges with spin–orbit coupling (methods run: r²SCAN, r²SCAN+SOC) used 10 vCPU-minutes.", "A calculation may also rest on runs that weren't added for it."]}}